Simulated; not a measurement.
{"formula": "RuRh4Pt7", "space_group": "P-3m1", "property": "a calculation that gave no result", "of": {"calculation": "the spins' linear response", "settings": {"transition": "Néel", "functional": "r2SCAN"}}, "method": {"name": "the spins' linear response, for the crystal as relaxed in r²SCAN", "program": "dft"}, "notes": ["The remaining notes are on the crystal's structure and ground state.", "The magnetic orders were compared without spin–orbit coupling, which is strong on Rh, and can change which is lowest."], "caution": "The crystal's structure or ground state is in some doubt; see the notes after the results.", "structure": {"cell": {"a": 2.747, "c": 26.877}, "sites": [["Ru", "1a", 0, 0, 0], ["Rh", "2d", "1/3", "2/3", 0.1648], ["Rh", "2d", "1/3", "2/3", 0.4174], ["Pt", "1b", 0, 0, 0.5], ["Pt", "2c", 0, 0, 0.2478], ["Pt", "2d", "1/3", "2/3", 0.6652], ["Pt", "2d", "1/3", "2/3", 0.9186]], "relaxed_in": "r²SCAN", "starting_structure": "a calculated one from the Alexandria database"}, "ground_state": {"method": "r²SCAN", "program": "dft", "energy_above_hull_meV_per_atom": 40, "magnetic_order": "antiferromagnetic", "kind_of_order_is_decided_in_this_method": false}, "notes_on_the_results": {"notes": ["The calculation in r²SCAN gave no ordering temperature. In this calculation the order doesn't hold, since some of its spins turn over or die, so there are no values.", "The remaining notes are on the crystal's structure and ground state.", "The magnetic order is undecided, since the lowest states are too close to rank with confidence. DFT often gives a metal weak moments that the real one lacks, so this one's may not be real."]}, "run_times": {"this_calculation": ["r²SCAN single point (12 atoms, 100 k-points, spin-polarised, light settings): 18 s on 4 vCPUs (AMD EPYC)."]}}